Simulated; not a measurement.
{"formula": "SmZrF7", "space_group": "P2_1", "property": "relaxed structure and formation energy", "method": {"name": "r²SCAN", "program": "our DFT code", "known_error": "On compounds of trivalent lanthanides with 4f in the core in our tests, it missed measured volumes by 1.5% and five formation enthalpies by 0.1 eV per atom on average. Its competing phases and elements may have used one too. Put on one zero, their energies agreed within 0.13 meV per atom in nine of ten, but about one magnetic run in fifty ended in another state."}, "notes": ["The hull is built from a list of measured and predicted phases of these elements, in the same method. Most of those were relaxed by a learned potential and then loosely by DFT, which in a few left the potential's cell as it was.", "A label such as F1 counts that element's sites, in the structure's order.", "The formation energy is relative to rhombohedral Sm, ω-Zr (lower in r²SCAN than its usual form) and F₂ molecules.", "Sm is calculated as trivalent, with its 4f electrons held in the core, so their moment and levels are left out. Its PAW file is pslibrary's, regenerated with an added f projector that was set by agreement with VASP.", "Holding 4f in the core leaves false steps in formation energy from one lanthanide to the next. The energy above the hull mostly cancels these steps. A frozen 4f shell overstates the lanthanides' contraction. In our r²SCAN tests against measured cells, insulators' volumes were typically 2% too large with Pr or Nd and 1 to 2% too small with Dy to Tm, against 0.5% too large with Y, La or Lu. Sm's empty 4f level may really lie below the conduction band, and narrow the gap.", "The gap in r²SCAN is usually too narrow, unless a real 4f level lies inside it."], "values": {"formation_energy_eV_per_atom": -4.217, "energy_above_hull_meV_per_atom": 27, "band_gap_eV": 6.92, "gap_is_direct": false, "least_direct_gap_eV": 6.93, "density_g_per_cm3": 4.27, "volume_Å3_per_atom": 16.17, "magnetic_order_without_4f_moments": "none", "dimensions_of_bonding": 3, "is_polar": true, "nearest_neighbours_Å": {"Zr–F": 2.01, "Sm–F": 2.23}, "neighbours": {"Sm": "8 F at 2.23 to 2.41 Å [SmF₈ triangular dodecahedron]", "Zr": "6 F (3 at 2.01, 2 at 2.02 and 1 at 2.03 Å) [ZrF₆ octahedron, angles 86 to 95°]", "F1, F3, F4, F5, F6 and F7": "1 Zr at 2.01 to 2.03 Å and 1 Sm at 2.31 to 2.41 Å", "F2": "2 Sm at 2.23 and 2.26 Å (155° apart)"}, "lowest_mixture_of_other_formulas": [{"formula": "ZrF4", "space_group": "P2_1/c", "share_of_atoms": 0.556, "formation_energy_eV_per_atom": -4.045, "structure_is_from": "the Materials Project"}, {"formula": "SmF3", "space_group": "Pnma", "share_of_atoms": 0.444, "formation_energy_eV_per_atom": -4.491, "structure_is_from": "the Materials Project"}], "energy_above_that_mixture_meV_per_atom": 27}, "measured": ["Measured at an unlisted temperature: a = 6.154 Å, b = 5.739 Å, c = 8.299 Å and β = 102.89° (Poulain et al., Journal of Solid State Chemistry 8, 132, 1973; COD 1542238). The relaxed volume is 1.9% larger. In the measured cell, the relaxed fractional coordinates put every atom within 0.30 Å of its measured place.", "Measured: volume 15.87 Å³/atom (diffraction)."], "structure": {"cell": {"a": 6.164, "b": 5.81, "c": 8.331, "beta": 102.7}, "sites": [["Sm", "2a", 0.155, 0, 0.1873], ["Zr", "2a", 0.3128, 0.9908, 0.7249], ["F", "2a", 0.0666, 0.2231, 0.711], ["F", "2a", 0.0526, 0.3098, 0.0247], ["F", "2a", 0.1014, 0.7215, 0.7088], ["F", "2a", 0.2637, -0.0015, 0.4786], ["F", "2a", 0.3579, 0.9856, 0.9715], ["F", "2a", 0.4484, 0.2519, 0.2676], ["F", "2a", 0.4418, 0.728, 0.2551]], "relaxed_in": "r²SCAN", "before_relaxation": {"source": "a measured one from the Crystallography Open Database", "space_group": "P2_1", "cell": {"a": 6.154, "b": 5.739, "c": 8.299, "beta": 102.89}, "sites": [["Sm", "2a", 0.1553, 0, 0.1874], ["Zr", "2a", 0.3146, 0.9974, 0.7263], ["F", "2a", 0.0526, 0.2127, 0.7121], ["F", "2a", 0.0658, 0.3375, 0.032], ["F", "2a", 0.1261, 0.7101, 0.7183], ["F", "2a", 0.2592, 0.0112, 0.4793], ["F", "2a", 0.3615, 0.9998, 0.9722], ["F", "2a", 0.416, 0.2945, 0.2575], ["F", "2a", 0.4798, 0.7725, 0.2689]]}}, "notes_on_the_results": {"notes": ["DFT reaches this structure both by itself and after a learned potential has taken the relaxation's first steps. No distortion of lower symmetry was looked for, except any that an order of spins or orbitals brings, so the crystal may be unstable against one.", "Through its 8 F, Sm shares corners with 2 Sm and 6 Zr. Through its 6 F, Zr shares corners with 6 Sm.", "Another structure of this formula, one from the Materials Project in space group P2_1/c, lies 5 meV per atom below the crystal. That structure has a formation energy of −4.222 eV per atom and 15.8 Å³ per atom, and is listed with 36 atoms in its primitive cell. On its own mesh of k-points, that structure's gap is 7.1 eV in r²SCAN. The Materials Project or the COD lists a sample in that space group.", "The relaxed crystal is itself among the listed phases, one from the Materials Project, and the Materials Project or the COD lists a sample in its space group.", "No moments survive from a start with parallel spins.", "The band gap is indirect, from the zone-boundary point k = (0.5, 0, −0.5) to Γ. The least direct gap lies at Γ. Here k is in the reciprocal axes of the conventional cell."]}, "run_times": {"relaxation_and_ground_state": ["Our DFT code, r²SCAN single point, 2 runs (18 atoms, 36 k-points, spin-polarised): 24 to 27 s each on 4 vCPUs (AMD EPYC).", "Our DFT code, r²SCAN single point (18 atoms, 150 k-points): 14 s on 16 vCPUs (AMD EPYC).", "Our DFT code, r²SCAN relaxation (18 atoms, 36 k-points, 7 steps): 16 s on 16 vCPUs (AMD EPYC).", "Our DFT code, r²SCAN relaxation (18 atoms, 24 k-points, 6 steps): 27 s on 4 vCPUs (AMD EPYC).", "Our DFT code, r²SCAN single point with band energies (18 atoms, 36 k-points, bands at 97 k-points): 16 s on 16 vCPUs (AMD EPYC).", "Our DFT code, r²SCAN single point with band energies (18 atoms, 36 k-points, bands at 20 k-points): 23 s on 4 vCPUs (AMD EPYC).", "Together these used 19 vCPU-minutes."]}}